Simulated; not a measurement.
{"material": "amorphous Hf₀.₈Sr₀.₂O₁.₁N₀.₄₇ on GaN", "family": "amorphous insulators on GaN and silicon carbide", "design": {"channel": "GaN", "host": "Hf", "guest": "Sr", "share": 0.2, "nitrogen": 0.3}, "what": "one cell of amorphous Hf₀.₈Sr₀.₂O₁.₁N₀.₄₇", "formula": "Hf32Sr8N18O45", "method": "Quenched from the melt with the learned potential PET-MAD, which also gave the vibrations, and relaxed with its cell in r²SCAN (our DFT code). The gap with vibrations is from one snapshot, so its difference from the gap at rest is noisy. A gap is at Γ. It passes over one filled level for every 20 anions, and up to as many empty ones that are spread over fewer than ten atoms. The optical permittivity is from r²SCAN in VASP.", "check_against_measurements": {"summary": "Barriers for holes were compared with 18 photoemission values from three groups, mostly of simple oxides on GaN. A change of insulator within one group's values was 0.63 eV off, against 1.03 eV for predicting no change, but among the metal oxides alone it was hardly better than predicting no change. Barriers for electrons failed the same check (1.6 eV off, no better than no change), and oxynitrides, the interface's own dipole and the other properties are unchecked.", "properties": {"barrier for holes": {"bar": "missed, with an error in a change of 0.63 eV, where 0.5 was allowed and predicting no change gives 1.03", "least_change_taken_as_resolved": "0.65 eV"}}, "failed": {"barrier for electrons": "an error in a change of 1.63 eV, against a bar of 0.50 and 1.60 for predicting no change"}}, "known_limit": "Against 12 measured cases on GaN and SiC, ten of this method's conduction edges were within about 0.8 eV, as often high as low. MgO's was about 3 eV too low, and that of an oxide of Al and Ti 1.5 eV too high. So a change in the barrier for electrons between insulators was no better than predicting none.", "caveats": ["By our own rule, a cell is partly crystallised if its cations' strongest Bragg peak is over half a perfect crystal's. Glassy ones have 0.15 to 0.4 of it, and some lie between.", "The hybrid's gaps of these glasses can miss those of real films by about 2 eV either way. Silica's is 9.9 eV against a measured 8.9 (Afanas'ev and Stesmans, 2000), and MgO's barriers on GaN are 2.3 eV for holes and 0.1 for electrons, against a measured 1.2 and 2.8 (Supardan and colleagues, 2019)."], "quench_ps": 13.8, "partly_crystallised": false, "density_g_cm3": 8.23, "optical_permittivity_zz": 4.512, "gap_ev": {"r2scan": 3.326, "hse06": 4.128, "dielectric_dependent_pbe0": 4.646, "dielectric_dependent_pbe0_with_vibrations": 4.596}, "cations": {"Hf": {"anions_around": 5.688, "median_bond_angstrom": 2.099}, "Sr": {"anions_around": 6.375, "median_bond_angstrom": 2.613}}, "largest_force_left_ev_angstrom": 0.041, "structure_from_learned_potential": {"lattice_angstrom": [[11.409, 0.0, 0.0], [0.0, 11.409, 0.0], [0.0, 0.0, 11.409]], "sites_fractional": [["O", 0.9838, 0.4754, 0.7165], ["Hf", 0.9929, 0.7248, 0.1779], ["Hf", 0.8915, 0.5293, 0.3465], ["Hf", 0.5174, 0.2291, 0.4818], ["O", 0.7103, 0.5867, 0.2587], ["O", 0.5418, 0.4015, 0.5466], ["O", 0.8734, 0.3573, 0.2706], ["Hf", 0.7441, 0.0471, 0.1244], ["Hf", 0.2536, 0.9034, 0.5632], ["Sr", 0.5336, 0.8783, 0.626], ["O", 0.0992, 0.6588, 0.0358], ["N", 0.3344, 0.7513, 0.5679], ["Hf", 0.8614, 0.4124, 0.6047], ["Hf", 0.2345, 0.6851, 0.9195], ["O", 0.9237, 0.1115, 0.7599], ["O", 0.1585, 0.1542, 0.3125], ["O", 0.3264, 0.2276, 0.4925], ["O", 0.7263, 0.4791, 0.7184], ["Hf", 0.3769, 0.6024, 0.6826], ["O", 0.2927, 0.3037, 0.8294], ["Hf", 0.5801, 0.7557, 0.2618], ["Hf", 0.4232, 0.3778, 0.9323], ["O", 0.6132, 0.8019, 0.8474], ["O", 0.4926, 0.5974, 0.341], ["N", 0.5492, 0.6822, 0.1015], ["Sr", 0.011, 0.0145, 0.3589], ["O", 0.7066, 0.5999, 0.9386], ["Sr", 0.1816, 0.3623, 0.4036], ["O", 0.0053, 0.4816, 0.4664], ["Hf", 0.6707, 0.53, 0.0905], ["N", 0.6639, 0.1276, 0.4984], ["O", 0.794, 0.7164, 0.7328], ["Hf", 0.6174, 0.4931, 0.417], ["N", 0.8796, 0.2554, 0.5089], ["O", 0.8825, 0.7748, 0.066], ["N", 0.2079, 0.5808, 0.7724], ["N", 0.3116, 0.0205, 0.1908], ["Hf", 0.475, 0.0435, 0.1131], ["O", 0.6421, 0.839, 0.4217], ["O", 0.3929, 0.7245, 0.8426], ["N", 0.4318, 0.9673, 0.9559], ["Sr", 0.0972, 0.6306, 0.5871], ["Hf", 0.0283, 0.9823, 0.7016], ["O", 0.5443, 0.6661, 0.636], ["Sr", 0.8211, 0.7801, 0.5266], ["O", 0.9893, 0.5385, 0.187], ["Hf", 0.1465, 0.4902, 0.0965], ["O", 0.4114, 0.7947, 0.3037], ["O", 0.1148, 0.3287, 0.1715], ["Hf", 0.6446, 0.6218, 0.7739], ["O", 0.9282, 0.997, 0.5553], ["N", 0.0499, 0.4104, 0.9619], ["Hf", 0.5857, 0.3564, 0.7202], ["N", 0.3005, 0.5149, 0.0], ["O", 0.1582, 0.3142, 0.6493], ["N", 0.6184, 0.3317, 0.3417], ["O", 0.7751, 0.9919, 0.9568], ["N", 0.4961, 0.1179, 0.3235], ["N", 0.6201, 0.1638, 0.108], ["Hf", 0.7805, 0.2376, 0.3658], ["N", 0.516, 0.4359, 0.0975], ["N", 0.6059, 0.9246, 0.1811], ["O", 0.394, 0.0102, 0.5242], ["O", 0.9536, 0.8749, 0.8142], ["O", 0.0909, 0.8443, 0.6029], ["Hf", 0.2303, 0.189, 0.1464], ["Hf", 0.8102, 0.1248, 0.6166], ["Hf", 0.2542, 0.8514, 0.2274], ["Hf", 0.3993, 0.5753, 0.1374], ["N", 0.2179, 0.0405, 0.7141], ["O", 0.8956, 0.1665, 0.0791], ["Hf", 0.2919, 0.2081, 0.6698], ["Sr", 0.7617, 0.2161, 0.9067], ["O", 0.3427, 0.2771, 0.2637], ["Hf", 0.6348, 0.0084, 0.3637], ["O", 0.9189, 0.7085, 0.3422], ["Hf", 0.5103, 0.2818, 0.2007], ["O", 0.4745, 0.2205, 0.6635], ["O", 0.2721, 0.5289, 0.2482], ["Hf", 0.3207, 0.0902, 0.3693], ["Sr", 0.9135, 0.5916, 0.9021], ["O", 0.1692, 0.1033, 0.9964], ["Hf", 0.1369, 0.4149, 0.7993], ["N", 0.7754, 0.5258, 0.4879], ["O", 0.5652, 0.2883, 0.8802], ["O", 0.1876, 0.7206, 0.337], ["O", 0.3899, 0.2166, 0.0556], ["O", 0.08, 0.8803, 0.187], ["O", 0.7257, 0.964, 0.6851], ["Hf", 0.9391, 0.3328, 0.1041], ["O", 0.3025, 0.5273, 0.5299], ["O", 0.7477, 0.2698, 0.7025], ["O", 0.1829, 0.8602, 0.9043], ["Hf", 0.3307, 0.6547, 0.4088], ["Hf", 0.7755, 0.8775, 0.8222], ["Hf", 0.4887, 0.7983, 0.9702], ["N", 0.4847, 0.492, 0.7929], ["N", 0.7945, 0.0669, 0.2985], ["O", 0.2162, 0.9418, 0.3961], ["Sr", 0.9967, 0.967, 0.0048], ["O", 0.7965, 0.4093, 0.0397], ["O", 0.3239, 0.749, 0.0815], ["Hf", 0.2674, 0.0059, 0.8932]]}, "structure_after_r2scan": {"lattice_angstrom": [[11.583, -0.006, 0.044], [-0.006, 11.344, -0.192], [0.044, -0.192, 11.342]], "sites_fractional": [["O", 0.9883, 0.4704, 0.7192], ["Hf", 0.0011, 0.722, 0.1866], ["Hf", 0.8936, 0.5284, 0.3494], ["Hf", 0.5154, 0.2377, 0.4783], ["O", 0.7042, 0.5955, 0.2602], ["O", 0.5403, 0.4106, 0.5494], ["O", 0.873, 0.3572, 0.27], ["Hf", 0.7405, 0.0484, 0.1233], ["Hf", 0.2463, 0.9027, 0.5658], ["Sr", 0.5264, 0.8779, 0.6261], ["O", 0.1069, 0.6556, 0.0424], ["N", 0.3323, 0.7529, 0.5704], ["Hf", 0.8655, 0.4105, 0.6038], ["Hf", 0.2378, 0.68, 0.9209], ["O", 0.9148, 0.1106, 0.7617], ["O", 0.1624, 0.1586, 0.3174], ["O", 0.3302, 0.2359, 0.4912], ["O", 0.7308, 0.4817, 0.7154], ["Hf", 0.3792, 0.5981, 0.6777], ["O", 0.2974, 0.2984, 0.8262], ["Hf", 0.5785, 0.7552, 0.2634], ["Hf", 0.4257, 0.3797, 0.9255], ["O", 0.6129, 0.8049, 0.8422], ["O", 0.4884, 0.5989, 0.3395], ["N", 0.548, 0.6829, 0.1003], ["Sr", 0.0107, 0.026, 0.3576], ["O", 0.7045, 0.6035, 0.9358], ["Sr", 0.1835, 0.3642, 0.4074], ["O", 0.0023, 0.483, 0.4711], ["Hf", 0.6701, 0.5348, 0.0883], ["N", 0.6625, 0.1393, 0.4967], ["O", 0.7924, 0.7178, 0.7245], ["Hf", 0.6141, 0.4981, 0.4179], ["N", 0.8832, 0.2512, 0.506], ["O", 0.8909, 0.7645, 0.0742], ["N", 0.2132, 0.5719, 0.7717], ["N", 0.3119, 0.0203, 0.1923], ["Hf", 0.4742, 0.0421, 0.114], ["O", 0.6385, 0.8453, 0.4235], ["O", 0.3928, 0.721, 0.8392], ["N", 0.4293, 0.9626, 0.9562], ["Sr", 0.0968, 0.6303, 0.5975], ["Hf", 0.0256, 0.9852, 0.7031], ["O", 0.5439, 0.6633, 0.6307], ["Sr", 0.8243, 0.7953, 0.5235], ["O", 0.9956, 0.534, 0.191], ["Hf", 0.1505, 0.4865, 0.0967], ["O", 0.4074, 0.7942, 0.3035], ["O", 0.1157, 0.3255, 0.1698], ["Hf", 0.6458, 0.6235, 0.7693], ["O", 0.9296, 0.9977, 0.5528], ["N", 0.0537, 0.4071, 0.9609], ["Hf", 0.5922, 0.3554, 0.7179], ["N", 0.3036, 0.5129, 0.0015], ["O", 0.161, 0.2978, 0.6484], ["N", 0.6144, 0.3362, 0.3393], ["O", 0.7769, 0.9864, 0.9573], ["N", 0.4939, 0.1159, 0.3268], ["N", 0.6177, 0.1639, 0.1054], ["Hf", 0.7773, 0.2433, 0.3671], ["N", 0.5176, 0.4378, 0.0951], ["N", 0.6056, 0.9266, 0.1823], ["O", 0.3762, 0.0253, 0.544], ["O", 0.9498, 0.8761, 0.8101], ["O", 0.0863, 0.8432, 0.602], ["Hf", 0.2333, 0.1879, 0.1488], ["Hf", 0.8095, 0.1252, 0.6135], ["Hf", 0.2535, 0.852, 0.2251], ["Hf", 0.4012, 0.5762, 0.1391], ["N", 0.2117, 0.0338, 0.7222], ["O", 0.8916, 0.1683, 0.0782], ["Hf", 0.2988, 0.1962, 0.6663], ["Sr", 0.7607, 0.215, 0.9076], ["O", 0.3458, 0.2799, 0.2644], ["Hf", 0.6347, 0.012, 0.3631], ["O", 0.9202, 0.7073, 0.3477], ["Hf", 0.5089, 0.2864, 0.1957], ["O", 0.4768, 0.2253, 0.661], ["O", 0.2749, 0.5283, 0.2496], ["Hf", 0.3196, 0.0916, 0.3735], ["Sr", 0.912, 0.5844, 0.9078], ["O", 0.1648, 0.0982, 0.0021], ["Hf", 0.1391, 0.4064, 0.7969], ["N", 0.7743, 0.5088, 0.4826], ["O", 0.5685, 0.2904, 0.877], ["O", 0.1842, 0.7207, 0.3308], ["O", 0.3899, 0.2118, 0.0559], ["O", 0.0813, 0.8828, 0.1898], ["O", 0.7229, 0.9637, 0.676], ["Hf", 0.9419, 0.3337, 0.1036], ["O", 0.2996, 0.5281, 0.5246], ["O", 0.7537, 0.2721, 0.7046], ["O", 0.1806, 0.8542, 0.9096], ["Hf", 0.3254, 0.6551, 0.4037], ["Hf", 0.773, 0.8799, 0.8133], ["Hf", 0.4891, 0.7955, 0.9667], ["N", 0.489, 0.4927, 0.7922], ["N", 0.793, 0.0722, 0.2969], ["O", 0.2162, 0.9438, 0.3974], ["Sr", 0.994, 0.9584, 0.008], ["O", 0.8034, 0.4169, 0.0398], ["O", 0.3278, 0.7492, 0.0794], ["Hf", 0.2642, 0.0001, 0.8979]]}, "run_times": ["r²SCAN and HSE06 on the channel's crystal in our DFT code (4 atoms): 11 s on 16 vCPUs (Intel Xeon).", "melt, quench and vibrations of the glass with PET-MAD, 6 runs (103 atoms): 1,780 to 2,377 s each on 4 vCPUs (AMD EPYC).", "r²SCAN relaxation of the glass in our DFT code, 6 runs (103 atoms): 278 to 974 s each on 16 vCPUs (AMD EPYC, Intel Xeon).", "levels of the glass in our DFT code, once with HSE06 and twice with dielectric-dependent PBE0, 6 runs (103 atoms): 514 to 1,529 s each on 16 vCPUs (AMD EPYC, Intel Xeon).", "melt and quench of the insulator on the channel with PET-MAD, 10 runs (284 atoms): 1,105 to 1,804 s each on 16 vCPUs (AMD EPYC, Intel Xeon).", "r²SCAN relaxation of the stack in our DFT code, 10 runs (374 atoms): 519 to 930 s each on 16 vCPUs (AMD EPYC, Intel Xeon)."]}